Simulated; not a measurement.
{"film": "amorphous In–Ga–Zn oxide (In:Ga:Zn = 5:1:3)", "defect": "one added H", "method": "Plane-wave PAW DFT in VASP 6.6.1, with the potentials In_d, Ga_d_GW, Zn, O and H, at 450 eV, in a periodic amorphous cell of about 72 metal atoms, made self-consistent at the one k-point (¼, ¼, ¼). Each run begins with a rough one in PBEsol, which in a charged cell gives a BRMIX warning, as it starts from neutral atoms. Every run is a single point at a structure that r²SCAN relaxed in our DFT code, in a cell that a learned potential had quenched. A defect's structure is a minimum from a search about one site. It needn't be the lowest there, nor its charge the stable one. The cell has one defect for about 100 O, and a uniform background cancels any charge. Its O are matched to the perfect film's by the least movement, which also names any vacant site, and a distance from the defect is from the nearest of that site and its H. r²SCAN and LAK are meta-GGAs, and HSE06 is a screened hybrid. A shift is a core electron's binding energy, as XPS sees it, less its element's mean in the perfect cell. An initial-state shift has no hole, and is that of the depth of r²SCAN's 1s level, for the metals too. A shift with the hole comes from the cost in total energy of taking an electron from one atom's O 1s, In 3d, Ga 2p or Zn 2p shell and out of the cell, while the valence electrons relax, without spin, and the atoms and the other core electrons are held. That cost less the 1s level's depth is set against its mean over eight O, or two atoms of that metal, drawn at random from the perfect cell, and the difference is added to the initial-state shift. A defect's cell is aligned with the perfect one on the levels of the half of the atoms that lie furthest from the defect. The atoms described are any hydroxyl's O, the nearest metal to any H on metal and, where electrons are trapped, the nearby metal or pair of metals whose spheres gain most s electrons in r²SCAN. Beside an H, those must also match the metals that hold the electrons in our DFT code. If that leaves no O or no metal, the most changed one is added, which is that within 4 Å whose 1s level the defect moves most, up or down. In, Ga and Zn count as bonded to O within 2.65, 2.35 and 2.5 Å, and to H within 2.45, 2.2 and 2.25, and H to O within 1.3.", "film's_making": "The film is modelled by 6 cubic, periodic and stoichiometric cells of 168 atoms, with no surface and no hydrogen of their own. A learned potential cooled each from a melt, at 10 K/ps from 1,900 to 700 K, at no pressure. 2 more of this film's cells were dropped for beginning to crystallise. r²SCAN relaxed the cells to zero pressure, though a cube keeps a shear stress of about 1 GPa, and aged them: it put a vacancy (neutral, and +2) or a proton at each O, or a hydride beside each metal atom, relaxed, undid that and relaxed again, and kept any form that was over 0.04 eV lower with no O–O or metal–metal bond. A wider search can still find lower ones. A sputtered or ALD film isn't made so, and its structure may differ.", "known_errors": "An initial-state shift can have the wrong sign beside a defect: in our first 450 or so defects, r²SCAN's hole added 0.4 to 1.0 eV at a hydroxyl, and took 0.3 to 1.0 eV from a metal with trapped electrons, 0.2 ± 0.1 from a hydride's metal and 0.1 ± 0.2 from an O beside a vacancy. Beside a charged defect that was alone, with no free carriers, the shifts would be roughly 0.2 eV higher for each positive charge and lower for each negative one, which can be 100% of them, and that isn't added. The few drawn atoms leave the zero of the shifts with a hole unsure by about 0.04 eV, or 8% of a shift of 0.5 eV. In five defects' cells, a cutoff of 600 eV or four k-points moved r²SCAN's shifts by at most 0.01 eV, or 2% of their mean size. Between gases, such shifts were within about 5% of those of PySCF with all electrons, though each metal had only two or three gases. No larger cell was tried, and no second code has repeated a film.", "lab_check": "Against hydroxyls' measured O 1s shifts in eight crystalline hydroxides and oxyhydroxides, r²SCAN's were 14% (0.16 eV) off on average, mostly too small, which passes our bar of 25%. LAK's and HSE06's were 12% off. In amorphous InGaZnO₄, ZnGa₂O₄ and ZnAl₂O₄, seven separations of O 1s from a metal's line, less the same in that metal's own oxide, were 92% (0.23 eV) off in r²SCAN, which misses that bar, though the sources themselves scatter by 0.1 to 0.3 eV. The shifts of metal–metal bonds in GaSe and InSe had the right sign and were 33% too small, but are too few for a test. No shift at a vacancy or a hydride was checked.", "series": "XPS shifts: added H atoms in amorphous In–Ga–Zn oxide (In:Ga:Zn = 5:1:3)", "cell": {"name": "cell 1, site 108", "atoms_with_no_defect": "In40 Ga8 Zn24 O96", "side_Å": 12.89, "film's_density_g/cm³": 6.31}, "charge": "+1", "hydrogen_is": "a hydroxyl", "atoms_within_4_Å_of_the_defect_or_described_below,_by_their_numbers_in_this_cell,_xyz_in_Å": "H 168: 0.00 0.00 0.00; O 134: -0.25 -0.59 -0.72; Zn 64: 0.36 2.26 0.12; O 97: -1.42 1.91 -0.53; O 144: 1.99 1.39 -0.47; O 154: 0.20 -2.17 1.38; In 0: -1.62 -2.01 0.23; O 104: 0.68 1.59 2.01; In 31: 1.81 -0.21 -1.97; In 37: -1.63 0.44 -2.10; Zn 50: -0.91 0.97 2.70; O 91: 0.28 1.20 -2.76; Ga 41: 1.85 -2.36 0.46; O 90: 1.74 -2.29 -1.35; Zn 62: 2.76 1.05 1.47; O 87: -2.90 -1.06 -1.31; O 108: 3.04 -1.05 1.21; Ga 42: -2.87 2.23 0.44; Ga 40: -0.02 -2.00 3.21; O 79: -3.33 -1.32 1.37; O 157: -2.70 1.59 2.27; O 101: -1.19 -0.67 3.63; O 86: -1.42 -3.45 -1.27", "atoms": [{"line": "O 1s of atom 134", "is": "a hydroxyl's O", "neighbours_(and_how_many_O_each_metal_has)": "In at 2.19 Å (6 O), In at 2.21 Å (6 O), In at 2.44 Å (6 O); H at 0.966 Å", "from_the_defect_Å": 0.97, "in_the_perfect_film": "In at 2.11 Å (6 O), In at 2.12 Å (6 O), In at 2.21 Å (6 O)", "moved_from_there_Å": 0.14, "initial-state_shift_in_r²SCAN_eV": 0.88, "of_which_the_change_from_the_perfect_film_eV": 1.69, "shift_with_the_hole_eV": {"r²SCAN": 1.73, "LAK": 1.9, "HSE06": 1.79}}, {"line": "In 3d of atom 31", "is": "the most changed metal within 4 Å", "neighbours": "O at 2.15, 2.15, 2.17, 2.21, 2.22 and 2.44 Å; nearest metal In at 3.24 Å", "from_the_defect_Å": 2.68, "in_the_perfect_film": "O at 2.15, 2.19, 2.21, 2.21, 2.22 and 2.26 Å; nearest metal Ga at 3.18 Å", "moved_from_there_Å": 0.19, "initial-state_shift_in_r²SCAN_eV": 0.3, "of_which_the_change_from_the_perfect_film_eV": 0.45, "shift_with_the_hole_eV": {"r²SCAN": 0.27, "LAK": 0.3, "HSE06": 0.27}}], "other_atoms_within_4_Å": {"columns": "the atom (and its neighbours), its distance from the defect in Å, its initial-state shift in r²SCAN, and the change in that from the perfect film, in eV", "rows": ["Zn 64 (4 O) 2.29 0.33 0.33", "O 97 (InGaZn) 2.44 0.42 0.29", "O 144 (In2Zn2) 2.47 0.07 0.25", "O 154 (InGa2) 2.58 0.70 0.17", "In 0 (6 O) 2.59 0.39 0.29", "O 104 (InZn3) 2.66 0.17 0.06", "In 37 (6 O) 2.70 -0.24 0.41", "Zn 50 (3 O) 3.01 1.06 0.10", "O 91 (In4) 3.02 0.09 0.29", "Ga 41 (4 O) 3.04 0.35 0.15", "O 90 (InGaZn) 3.18 0.25 0.24", "Zn 62 (5 O) 3.30 0.09 0.06", "O 87 (In4) 3.36 0.06 0.23", "O 108 (In2GaZn) 3.43 0.64 0.03", "Ga 42 (4 O) 3.66 0.48 0.11", "Ga 40 (4 O) 3.78 0.34 0.03", "O 79 (In4) 3.83 0.54 0.14", "O 157 (In2GaZn) 3.87 1.22 0.05", "O 101 (GaZn2) 3.87 0.75 0.07", "O 86 (In3Zn) 3.94 0.16 0.15"]}, "initial-state_shifts_in_r²SCAN_of_the_cell's_95_O_other_than_a_hydroxyl's": {"mean_change_from_the_perfect_film_of_the_12_within_4_Å_eV": 0.16, "greatest_eV": {"here": 1.22, "at_the_same_sites_in_the_perfect_film": 1.18}, "number_over_+0.8_eV": {"here": 4, "at_the_same_sites_in_the_perfect_film": 2}}, "rough_addition_to_the_shifts_beside_the_defect_if_it_were_alone,_with_no_background_or_free_carriers,_as_a_point_charge_in_the_film's_calculated_static_permittivity_eV": 0.18, "mean_seconds_for_one_hole_on_16_vCPUs,_with_the_last_two_starting_from_r²SCAN's_orbitals": {"the start in PBEsol": 212, "r²SCAN": 374, "LAK": 487, "HSE06": 2274}, "run_times": ["r²SCAN ground state, with core levels and field gradients, in VASP, 2 runs (168 to 169 atoms): 720 to 721 s each on 16 vCPUs (AMD EPYC, Intel Xeon).", "single points with a core hole in r²SCAN, then LAK, then HSE06, in VASP, 2 runs (169 atoms): 2,506 to 4,192 s each on 16 vCPUs (Intel Xeon).", "LAK ground state, with core levels and field gradients, in VASP (169 atoms): 730 s on 16 vCPUs (Intel Xeon).", "HSE06 ground state, with core levels and field gradients, in VASP (169 atoms): 2,072 s on 16 vCPUs (AMD EPYC)."]}